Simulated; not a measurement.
{"formula": "C38H38O2", "space_group": "P-1", "property": "orbital make-up of the electronic states", "method": {"name": "r²SCAN+rVV10, with Löwdin's projections of the states", "program": "our DFT code", "known_error": "In our tests on 61 crystals, our DFT code and VASP agreed within 0.05 eV on a centre and 1 point on a share nine times in ten, but another choice of orbitals often changes a share by 10 to 60% of itself, and typically moves a centre by 0.1 eV, or by 0.3 for an early metal's d and 0.7 for a metal's p."}, "notes": ["Our DFT code projects the states on free atoms' orbitals, made orthogonal by Löwdin's method, and our own script averages over energy, so counts and shares are approximate.", "A shell's centre is the mean energy of the middle 80% of its filled states, over all its element's atoms, and its marks are the means around their 10% and 90% points. Its count includes its share of the bonds, so a formally empty shell has one too.", "Energies are from the valence-band top, and states are counted down to −12 eV. A shell may have gaps between its marks, so its centre is a mean and needn't be a level. Weight in a distant band can pull a mark far out, and the centre too.", "The shares of the highest filled and the lowest empty state are means over any states that are degenerate with them. Those within 0.3 eV can differ, since a flatter band nearby can outweigh that state.", "The rest of the states lies in shells that aren't named, such as most elements' outer s, or in no orbital, as between the atoms."], "caution": "Some of these results are doubtful; see the notes after them.", "values": {"filled_shells": {"C 2p": {"electrons_per_atom": 2.8, "centre_eV": -5.61, "lower_mark_eV": -9.7, "upper_mark_eV": -2.2}, "H 1s": {"electrons_per_atom": 0.7, "centre_eV": -6.24, "lower_mark_eV": -10.1, "upper_mark_eV": -3.8}, "O 2p": {"electrons_per_atom": 4.2, "centre_eV": -5.65, "lower_mark_eV": -9.5, "upper_mark_eV": -2.2}}, "shares_within_0.3_eV_of_the_valence_band_top_percent": {"C 2p": 96, "H 1s": 2, "O 2p": 2, "the rest": 1}, "shares_within_0.3_eV_of_the_conduction_band_bottom_percent": {"C 2p": 95, "H 1s": 2, "the rest": 3}, "shares_of_the_highest_filled_state_percent": {"C 2p": 96, "H 1s": 2, "O 2p": 1, "the rest": 1}, "shares_of_the_lowest_empty_state_percent": {"C 2p": 95, "H 1s": 2, "the rest": 3}}, "structure": {"cell": {"a": 5.397, "b": 8.008, "c": 15.642, "alpha": 92.94, "beta": 95.06, "gamma": 91.81}, "sites": [["C", "2i", 0.0099, 0.1411, 0.0605], ["C", "2i", 0.0078, 0.2845, 0.1222], ["C", "2i", 0.0303, 0.6191, 0.2221], ["C", "2i", 0.0356, 0.758, 0.2792], ["C", "2i", 0.0939, 0.2586, 0.4504], ["C", "2i", 0.1169, 0.7586, 0.6214], ["C", "2i", 0.164, 0.993, 0.9346], ["C", "2i", 0.1755, 0.1352, 0.9952], ["C", "2i", 0.208, 0.3513, 0.1709], ["C", "2i", 0.2083, 0.4966, 0.2306], ["C", "2i", 0.225, 0.778, 0.3455], ["C", "2i", 0.2527, 0.5959, 0.6228], ["C", "2i", 0.2945, 0.9051, 0.6086], ["C", "2i", 0.3274, 0.9928, 0.8681], ["C", "2i", 0.3512, 0.2675, 0.985], ["C", "2i", 0.3982, 0.5185, 0.299], ["C", "2i", 0.4071, 0.6595, 0.3556], ["C", "2i", 0.4995, 0.1198, 0.8625], ["C", "2i", 0.5116, 0.2588, 0.9221], ["H", "2i", 0.0201, 0.2854, 0.5124], ["H", "2i", 0.1043, 0.1491, 0.7298], ["H", "2i", 0.0375, 0.778, 0.6832], ["H", "2i", 0.1123, 0.3929, 0.8314], ["H", "2i", 0.1735, 0.6644, 0.869], ["H", "2i", 0.1243, 0.4894, 0.6286], ["H", "2i", 0.1947, 0.1429, 0.4549], ["H", "2i", 0.2265, 0.3595, 0.4395], ["H", "2i", 0.1978, 0.0227, 0.6069], ["H", "2i", 0.2343, 0.8876, 0.3895], ["H", "2i", 0.3121, 0.8898, 0.82], ["H", "2i", 0.3843, 0.291, 0.1676], ["H", "2i", 0.3426, 0.5769, 0.5628], ["H", "2i", 0.3572, 0.3772, 0.0285], ["H", "2i", 0.377, 0.886, 0.5475], ["H", "2i", 0.3527, 0.6404, 0.0831], ["H", "2i", 0.3756, 0.8845, 0.1881], ["H", "2i", 0.4456, 0.9181, 0.66], ["H", "2i", 0.4447, 0.3219, 0.5931], ["O", "2i", 0.438, 0.606, 0.6941]], "relaxed_in": "r²SCAN+rVV10", "starting_structure": "a measured one from the Crystallography Open Database"}, "ground_state": {"method": "r²SCAN+rVV10", "program": "our DFT code", "energy_above_hull_meV_per_atom": 149, "magnetic_order": "none"}, "notes_on_the_results": {"notes": ["What a shell has below the lowest energy that is counted, as in the 2s bands of N, O and F, is left out, so its count can be short. That limit may run through a band here, so the marks and centres of H 1s may depend on it.", "The remaining notes are on the crystal's structure and ground state.", "Its volume ends 8% smaller than in the measured structure from which it began. The calculation leaves out thermal and zero-point expansion.", "In our tests on crystals of molecules, so narrow a gap in r²SCAN+rVV10 was typically 25 to 40% narrower than HSE06's, which may itself be too narrow."]}, "run_times": {"this_property": ["Our DFT code, r²SCAN+rVV10 single point with density of states (78 atoms, 60 k-points, 308-point k-mesh for the density of states): 5.6 min on 16 vCPUs (AMD EPYC)."]}}